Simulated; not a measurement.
{"formula": "Ba4SrAg2", "space_group": "P2_1/m", "property": "plasma frequency and Fermi velocity", "method": {"name": "r²SCAN", "program": "The DFT code and BoltzTraP2 26.3.1", "known_error": "In our tests on 28 metals, its plasma frequencies missed the measured ones by 13% in the median and were mostly too high, most of all in the magnets Fe and FeSn, at 1.7 and 2.6 times the measured."}, "notes": ["BoltzTraP2 interpolated the bands from 1743 irreducible k-points. The sums over the Fermi surface are at 300 K, without spin–orbit coupling. The plasma frequency is Drude's, unscreened. All electrons are taken to have one mean free path λ, which isn't calculated. Correlations that make electrons heavier are left out.", "These are the figures of the magnetic order that is given, and can change much with that order.", "The remaining notes are on the crystal's structure and ground state.", "r²SCAN can give a metal moments that are too large, or that the real one lacks, and can choose the wrong order."], "values": {"plasma_frequency_eV": 1.54, "rms_fermi_velocity_1e5_m_per_s": 2.21, "resistivity_times_mean_free_path_1e-16_ohm_m2": 49.9, "lowest_plasma_frequency_eV": 1.18, "highest_plasma_frequency_eV": 1.86, "resistivity_times_mean_free_path_along_best_axis_1e-16_ohm_m2": 33.8, "resistivity_times_mean_free_path_along_worst_axis_1e-16_ohm_m2": 83.2, "spin_polarisation_of_current_percent": 4}, "structure": {"cell": {"a": 8.521, "b": 7.727, "c": 11.169, "beta": 113.64}, "sites": [["Ba", "2e", 0.17, 0.25, 0.0004], ["Ba", "2e", 0.743, 0.25, 0.2008], ["Ba", "4f", 0.2249, 0.5004, 0.44], ["Sr", "2e", 0.5464, 0.25, 0.7943], ["Ag", "2e", 0.1355, 0.25, 0.6674], ["Ag", "2e", 0.4611, 0.25, 0.3283]], "relaxed_in": "r²SCAN", "starting_structure": "a calculated one from the Alexandria database"}, "ground_state": {"method": "r²SCAN", "program": "dft", "energy_above_hull_meV_per_atom": 57, "magnetic_order": "ferromagnetic"}, "notes_on_the_results": {"notes": ["The plasma frequency is 1.86 eV along b, 1.49 at 10° from a and 1.18 at 10° from the normal to the ab plane, with a root mean square of 1.54.", "The resistivity times λ is 33.8 × 10⁻¹⁶ Ω m² along b, 54.0 at 6° from a and 83.2 at 6° from the normal to the ab plane, with a harmonic mean of 49.9.", "The mean plasma frequency is 1.11 eV for the majority spin and 1.07 eV for the minority spin, which add in squares. In these sums the two spins have 0.39 and 0.50 states per eV and atom, with root-mean-square velocities of 2.40 and 2.05 × 10⁵ m/s. With one relaxation time, the current's spin polarisation is 4%, in favour of the majority spin."]}, "run_times": {"this_property": ["r²SCAN single point with band energies, 12 runs (14 atoms, 150 k-points, spin-polarised): from 2.5 min (bands at 39 k-points) to 5.7 min (bands at 320 k-points) on 16 vCPUs (Intel Xeon), summing to 49 min.", "BoltzTraP2, band interpolation and Boltzmann transport, 5 runs (14 atoms): from 3 s (19 bands, 39 irreducible k-points) to 19 s (21 bands, 1,743 irreducible k-points) on 4 vCPUs (AMD EPYC), summing to 32 s.", "Together these used 13 vCPU-hours."]}}